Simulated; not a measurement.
{"formula": "MnPd9Sb2", "space_group": "P4/mmm", "property": "orbital make-up of the electronic states", "method": {"name": "r²SCAN, with Löwdin's projections of the states", "program": "our DFT code", "known_error": "In our tests on 61 crystals, our DFT code and VASP agreed within 0.05 eV on a centre and 1 point on a share nine times in ten, but another choice of orbitals often changes a share by 10 to 60% of itself, and typically moves a centre by 0.1 eV, or by 0.3 for an early metal's d and 0.7 for a metal's p."}, "notes": ["Our DFT code projects the states on free atoms' orbitals, made orthogonal by Löwdin's method, and our own script averages over energy, so counts and shares are approximate.", "A shell's centre is the mean energy of the middle 80% of its filled states, over all its element's atoms, and its marks are the means around their 10% and 90% points. Its count includes its share of the bonds, so a formally empty shell has one too.", "Energies are from the Fermi level, and states are counted down to −12 eV, or −17 for Sb 5s and Sb 5p. A shell may have gaps between its marks, so its centre is a mean and needn't be a level. Weight in a distant band can pull a mark far out, and the centre too.", "Densities of states are of both spins, and are converged to about 5%, except beside narrow peaks and in dips. Those at the Fermi level are averaged over about 0.1 eV, so beside a steep edge they take in its tail.", "The rest of the states lies in shells that aren't named, such as most elements' outer s, or in no orbital, as between the atoms. Most metals' empty p shells aren't projected on, so their neighbours' counts and shares take in part of that weight.", "These states are calculated without spin–orbit coupling, which would split Sb 5p.", "The remaining notes are on the crystal's structure and ground state.", "r²SCAN can give a metal moments that are too large, or that the real one lacks, and can choose the wrong order."], "caution": "The crystal's structure or ground state is in some doubt; see the notes after the results.", "structure": {"cell": {"a": 3.984, "c": 11.929}, "sites": [["Mn", "1a", 0, 0, 0], ["Pd", "1c", 0.5, 0.5, 0], ["Pd", "2e", 0, 0.5, 0.5], ["Pd", "2h", 0.5, 0.5, 0.3346], ["Pd", "4i", 0, 0.5, 0.1623], ["Sb", "2g", 0, 0, 0.3234]], "relaxed_in": "r²SCAN", "starting_structure": "a calculated one from the Alexandria database"}, "values": {"filled_shells": {"Mn 3d": {"electrons_per_atom": 5.4, "centre_eV": -3.03, "lower_mark_eV": -4.6, "upper_mark_eV": -1.2}, "Pd 4d": {"electrons_per_atom": 9.4, "centre_eV": -2.84, "lower_mark_eV": -4.9, "upper_mark_eV": -1.0}, "Sb 5s": {"electrons_per_atom": 1.6, "centre_eV": -9.89, "lower_mark_eV": -11.5, "upper_mark_eV": -1.5}, "Sb 5p": {"electrons_per_atom": 3.0, "centre_eV": -4.96, "lower_mark_eV": -6.5, "upper_mark_eV": -1.6}}, "states_at_the_fermi_level_per_eV_per_atom": 0.23, "mean_states_per_eV_per_atom_in_ranges_from_the_fermi_level": {"−1.5 to 0 eV": 1.04, "−0.3 to 0 eV": 0.46, "0 to 0.3 eV": 0.22, "0 to 1.5 eV": 0.39}, "shares_at_the_fermi_level_percent": {"Pd 4d": 60, "Sb 5p": 16, "Mn 3d": 3, "Sb 5s": 2, "the rest": 19}, "states_at_the_fermi_level_per_eV_per_atom_of_its_element": {"Mn 3d": 0.091, "Pd 4d": 0.18, "Sb 5s": 0.028, "Sb 5p": 0.22}}, "ground_state": {"method": "r²SCAN", "program": "our DFT code", "energy_above_hull_meV_per_atom": 17, "magnetic_order": "antiferromagnetic", "kind_of_order_is_decided_in_this_method": false}, "notes_on_the_results": {"notes": ["Within 1.5 eV of the Fermi level the density of states, per eV and atom and averaged over about 0.1 eV, is highest (1.84) at the lower end of that range. Within 1.5 eV of the Fermi level it is lowest (0.21) at +0.10 eV.", "The remaining notes are on the crystal's structure and ground state.", "The magnetic order is undecided, since the lowest states are too close to rank with confidence."]}, "run_times": {"this_property": ["Our DFT code, r²SCAN single point with density of states (24 atoms, 243 k-points, 867-point k-mesh for the density of states, spin-polarised): 2.0 min on 16 vCPUs (Intel Xeon)."]}}